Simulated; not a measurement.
{"formula": "Ba4InP4", "space_group": "P4_2/nmc", "property": "electric field gradients and quadrupole couplings", "method": {"name": "r²SCAN+rVV10", "program": "dft", "known_error": "In our tests on 74 crystals, 83 quadrupole couplings of various elements lay typically 10% from the measured ones, and within 25% four times in five, though small ones can be far off."}, "notes": ["The gradients are for atoms at rest. Vzz is the tensor's principal value of largest size. A coupling is the size of eQVzz/h, for the isotope's tabulated quadrupole moment Q (Stone, IAEA, INDC(NDS)-0833, 2021).", "Spin–orbit coupling is left out, which can move the gradients at and beside In. In our tests it moved some heavy elements' by next to nothing, and Bi's in Bi₂Se₃ by over half."], "caution": "Some of these results are doubtful; see the notes after them.", "values": {"sites": {"Ba": {"Vzz_1e21_V_per_m2": -5.49, "asymmetry": 0.33, "isotope": "137Ba", "quadrupole_coupling_size_MHz": 31.3, "highest_NQR_line_MHz": 15.9}, "In": {"Vzz_1e21_V_per_m2": 1.09, "asymmetry": 0.0, "Vzz_axis": "along c", "isotope": "115In", "quadrupole_coupling_size_MHz": 20.3, "highest_NQR_line_MHz": 3.38}, "P": {"Vzz_1e21_V_per_m2": 4.92, "asymmetry": 0.23}}}, "structure": {"origin_choice": 2, "cell": {"a": 9.297, "c": 6.829}, "sites": [["Ba", "8g", 0.25, 0.0202, 0.5662], ["In", "2a", 0.75, 0.25, 0.75], ["P", "8g", 0.25, 0.5188, 0.0418]], "relaxed_in": "r²SCAN+rVV10", "starting_structure": "a guess, made by putting other elements into a known structure and scaling its cell"}, "ground_state": {"method": "r²SCAN+rVV10", "program": "dft", "energy_above_hull_meV_per_atom": 117, "magnetic_order": "none"}, "notes_on_the_results": {"notes": ["By Löwdin's projections, In's p orbital along the axis of Vzz holds 0.63 electrons, and the two across it 0.64 each on average. These counts move charge from anions to cations, so they compare only between sites with like neighbours, and to about 0.03 electron. In our tests an imbalance of under 0.2 electron followed the gradient poorly.", "At Ba and P, a coarser mesh of k-points may change the gradient by up to a quarter, or by 0.04 × 10²¹ V/m² where it is small."]}, "run_times": {"this_property": ["r²SCAN+rVV10 single point with electric field gradients, 2 runs (18 atoms): 17 s (160 k-points) and 23 s (320 k-points) on 16 vCPUs (AMD EPYC).", "r²SCAN+rVV10 single point (18 atoms, 160 k-points): 27 s on 16 vCPUs (AMD EPYC).", "Together these used 18 vCPU-minutes."]}}